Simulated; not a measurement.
{"formula": "Rb3Mg2Cl7", "space_group": "I4/mmm", "property": "spin–orbit splittings at the band edges", "method": {"name": "r²SCAN with spin–orbit coupling", "program": "dft", "known_error": "In our tests on 11 semiconductors with no atom heavier than tellurium, r²SCAN's split-off energies were typically 5% under the measured ones (in Carrier and Wei, arXiv:cond-mat/0403409), while its gaps are usually too narrow, and its spin splittings have had only one test against measurement (Sakano et al., arXiv:1205.3005)."}, "notes": ["The bands, and so the gap, were made self-consistent with spin–orbit coupling, with no atom moved.", "The crystal has an inversion, which with time reversal keeps every level twofold, so no band's spins are split.", "Coordinates of k are in the reciprocal axes of the conventional cell.", "The remaining notes are on the crystal's structure and ground state.", "The gap of a halide in r²SCAN+rVV10 is typically 25 to 35% too narrow, by our tests."], "structure": {"cell": {"a": 4.964, "c": 25.958}, "sites": [["Rb", "2a", 0, 0, 0], ["Rb", "4e", 0, 0, 0.1826], ["Mg", "4e", 0, 0, 0.4026], ["Cl", "2b", 0, 0, 0.5], ["Cl", "4e", 0, 0, 0.3074], ["Cl", "8g", 0, 0.5, 0.0945]], "relaxed_in": "r²SCAN+rVV10", "starting_structure": "a calculated one, made by putting other elements into a structure from the Materials Project or the Crystallography Open Database and relaxing it with the learned potential PET-OMat"}, "values": {"r²SCAN_gap_without_the_coupling_eV": 5.59, "r²SCAN_gap_with_the_coupling_eV": 5.58, "valence_top_at": "zone-boundary point k = (0.5, 0.5, 0)", "conduction_bottom_at": "Γ", "valence_spin_splitting_meV": 0, "valence_spin_splitting_coefficient_α_eV_Å": 0, "conduction_spin_splitting_meV": 0, "conduction_spin_splitting_coefficient_α_eV_Å": 0}, "ground_state": {"method": "r²SCAN+rVV10", "program": "dft", "energy_above_hull_meV_per_atom": 0, "magnetic_order": "none"}, "notes_on_the_results": {"notes": ["Without the coupling, neither edge is a threefold level that lies clear of the other bands, so no split-off energy is given."]}, "run_times": {"this_property": ["r²SCAN single point, 2 runs (12 atoms): 6 s (49 k-points) and 9 s (128 k-points) on 4 vCPUs (AMD EPYC).", "r²SCAN single point with band energies, 2 runs (12 atoms, 49 k-points): 8 s (bands at 14 k-points) and 15 s (bands at 49 k-points) on 4 vCPUs (Intel Xeon).", "r²SCAN+SOC single point with band energies (12 atoms, 49 k-points, with a search for the band edges over many further k-points): 10 s on 16 vCPUs (AMD EPYC).", "Together these used 5.2 vCPU-minutes."]}}